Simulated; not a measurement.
{"formula": "Pb2Mg(BO3)2", "space_group": "C2/m", "property": "effective masses", "method": {"name": "r²SCAN without spin–orbit coupling or phonons, as the bare bands' conductivity masses, averaged over each edge's carriers at 300 K", "program": "The DFT code and BoltzTraP2 26.3.1", "known_error": "Without spin–orbit coupling, masses in compounds of Tl, Pb, Bi, Po or At can be far off, and in our tests on two lead chalcogenides were about four times the measured ones or more."}, "notes": ["A carrier's mass is the harmonic mean over directions.", "The distance to the next band is the least at one k-point, among the states within 0.1 eV of the edge.", "Spin–orbit coupling on its heavy atoms can change the masses markedly.", "Coordinates of k are in the reciprocal axes of the conventional cell.", "The remaining notes are on the crystal's structure and ground state.", "The gap in r²SCAN is typically 20 to 30% too narrow, by our tests.", "With spin–orbit coupling a gap in r²SCAN is usually too narrow, so it needn't be nearer the real one than the gap without."], "structure": {"cell": {"a": 9.12, "b": 5.193, "c": 6.141, "beta": 116.42}, "sites": [["Pb", "4i", 0.2076, 0, 0.6861], ["Mg", "2a", 0, 0, 0], ["B", "4i", 0.4299, 0, 0.2227], ["O", "4i", 0.2635, 0, 0.1513], ["O", "8j", 0.013, 0.2702, 0.254]], "relaxed_in": "r²SCAN", "starting_structure": "a calculated one, made by putting other elements into a structure from the Materials Project or the Crystallography Open Database and relaxing it with the learned potential PET-OMat"}, "values": {"electron_mass_mₑ": 0.52, "electron_masses_by_direction_mₑ": {"at 17° from the normal to the bc plane": 0.4, "at 17° from c": 0.56, "along b": 0.68}, "electron_density_of_states_mass_mₑ": 0.52, "effective_density_of_conduction_states_at_300_K_per_cm3": 9.5e+18, "conduction_bottom_at": "zone-boundary point k = (1, 0, 0)", "distance_to_the_next_conduction_band_eV": 1.35, "hole_mass_mₑ": 0.97, "hole_masses_by_direction_mₑ": {"at 2° from a": 0.61, "along b": 0.98, "at 2° from the normal to the ab plane": 2.3}, "hole_density_of_states_mass_mₑ": 1.8, "effective_density_of_valence_states_at_300_K_per_cm3": 6e+19, "valence_top_at": "zone-boundary point k = (1, 0, −0.5)", "distance_to_the_next_valence_band_eV": 0.25}, "ground_state": {"method": "r²SCAN", "program": "dft", "energy_above_hull_meV_per_atom": 30, "magnetic_order": "none"}, "run_times": {"this_property": ["r²SCAN single point with band energies (11 atoms, 72 k-points, bands at 116 k-points): 20 s on 4 vCPUs (Intel Xeon).", "r²SCAN single point with band energies, 4 runs (11 atoms, 72 k-points): from 4 s (bands at 293 k-points) to 11 s (bands at 320 k-points) on 16 vCPUs, summing to 32 s.", "BoltzTraP2, band interpolation and Boltzmann transport (11 atoms, 3 bands, 632 irreducible k-points): 9 s on 4 vCPUs (AMD EPYC).", "Together these used 10 vCPU-minutes."]}}